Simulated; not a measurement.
{"formula": "K2PbTe3O12", "space_group": "R-3m", "property": "relaxed structure and formation energy", "method": {"name": "r²SCAN", "program": "dft", "known_error": "On oxides and halides in our tests, it missed measured formation enthalpies by 0.07 eV per atom and volumes by 1% on average. Its competing phases and elements may have used any of our builds. Put on one zero, their energies agreed within 0.13 meV per atom in nine of ten, but about one magnetic run in fifty ended in another state."}, "notes": ["A learned potential took the relaxation's first steps, and DFT finished it. No distortion of lower symmetry was looked for, except any that an order of spins or orbitals brings, so the crystal may be unstable against one.", "The values with spin–orbit coupling rest on a further run, with no atom moved. All the others leave it out. In our tests on four compounds of Pb, formation energies lay 0.12 eV per atom below measured enthalpies on average without the coupling, and 0.03 below with it.", "The hull is built from a list of measured and predicted phases of these elements, in the same method. Most of those were relaxed by a learned potential and then loosely by DFT, which in a few left the potential's cell as it was.", "Without spin–orbit coupling, which lowers free atoms of Tl, Pb, Bi and Po, the cohesive energy is too high.", "A label such as O1 counts that element's sites, in the structure's order.", "The formation energy is relative to bcc K, fcc Pb, trigonal Te and O₂ molecules.", "Our list of phases has no other structure of this formula, so none was compared.", "The gap in r²SCAN is typically 20 to 30% too narrow, by our tests."], "values": {"formation_energy_eV_per_atom": -1.266, "energy_above_hull_meV_per_atom": 0, "cohesive_energy_eV_per_atom": 3.79, "band_gap_eV": 1.42, "gap_is_direct": false, "least_direct_gap_eV": 1.49, "density_g_per_cm3": 5.26, "volume_Å3_per_atom": 15.08, "magnetic_order": "none", "formation_energy_with_spin_orbit_eV_per_atom": -1.239, "band_gap_with_spin_orbit_eV": 1.44, "least_direct_gap_with_spin_orbit_eV": 1.5, "dimensions_of_bonding": 3, "is_polar": false, "nearest_neighbours_Å": {"Te–O": 1.88, "Pb–O": 2.16, "K–O": 2.98}, "neighbours": {"K": "15 O at 2.98 to 3.66 Å [3 more O at 3.82 Å]", "Pb": "6 O at 2.16 Å [PbO₆ octahedron, angles 84 to 96°]", "Te": "6 O (2 at 1.88 and 4 at 1.93 Å) [TeO₆ octahedron, angles 84 to 96°]", "O1": "2 Te at 1.93 Å (140° apart) and 2 K at 3.20 and 3.55 Å", "O2": "1 Te at 1.88 Å, 1 Pb at 2.16 Å (Te–O–Pb 128°) and 1 K at 2.98 Å"}, "lowest_mixture_of_other_formulas": [{"formula": "K2Te2O7", "space_group": "Imma", "share_of_atoms": 0.611, "formation_energy_eV_per_atom": -1.363, "structure_is_by_analogy": true}, {"formula": "PbTeO4", "space_group": "C2/c", "share_of_atoms": 0.333, "formation_energy_eV_per_atom": -1.194, "structure_is_from": "OQMD"}, {"formula": "O2", "space_group": "C2/m", "share_of_atoms": 0.056, "formation_energy_eV_per_atom": -0.028, "structure_is_from": "the Materials Project"}], "energy_above_that_mixture_meV_per_atom": -33}, "structure": {"cell": {"a": 7.268, "c": 17.802}, "sites": [["K", "6c", 0, 0, 0.3753], ["Pb", "3a", 0, 0, 0], ["Te", "9d", 0.5, 0, 0.5], ["O", "18h", 0.1317, 0.8683, 0.1817], ["O", "18h", 0.1474, 0.8526, 0.9382]], "relaxed_in": "r²SCAN", "before_relaxation": {"source": "a guess, made by putting other elements into another crystal's structure, and relaxing or resizing it with learned potentials", "space_group": "R-3m", "cell": {"a": 7.304, "c": 17.871}, "sites": [["K", "6c", 0, 0, 0.3728], ["Pb", "3a", 0, 0, 0], ["Te", "9d", 0.5, 0, 0.5], ["O", "18h", 0.132, 0.868, 0.1831], ["O", "18h", 0.1458, 0.8542, 0.9382]]}}, "notes_on_the_results": {"notes": ["Through its 6 O, Pb shares corners with 6 Te. Through its 6 O, Te shares corners with 2 Pb and 4 Te (Te–O–Te 140°). That count leaves out K.", "The relaxed crystal is itself among the listed phases, one built by analogy with a form of K₂ZrTe₃O₁₂.", "No moments survive from a start with parallel spins.", "The band gap is indirect, from a point near k = (0.24, 0, 1.13) to Γ. The least direct gap lies at Γ. Here k is in the reciprocal axes of the conventional cell."]}, "run_times": {"relaxation_and_ground_state": ["The learned potential PET-MAD, first guess at the structure, which DFT may not use (18 atoms): 11 s on 4 vCPUs (Intel Xeon).", "r²SCAN single point, 3 runs (18 atoms): from 6 s (3×3×3 k-mesh) to 16 s (50 k-points, spin-polarised) on 4 vCPUs, summing to 35 s.", "r²SCAN relaxation (18 atoms, 50 k-points, 7 steps): 20 s on 4 vCPUs (Intel Xeon).", "r²SCAN single point with band energies, 3 runs (18 atoms, 50 k-points): from 13 s (bands at 18 k-points) to 19 s (bands at 33 k-points) on 4 vCPUs (Intel Xeon), summing to 46 s.", "r²SCAN+SOC single point with band energies (18 atoms, 3×3×3 k-mesh, bands at 10 k-points): 7 s on 16 vCPUs (AMD EPYC).", "Together these used 9.3 vCPU-minutes."]}}